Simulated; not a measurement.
{"material": "amorphous In₅₆Zn₂₃Sn₂₁ oxide", "family": "amorphous oxide semiconductors", "design": {"base": "In", "second": "Zn", "second_percent": 23, "third": "Sn", "third_percent": 21, "fourth": null, "fourth_percent": 0}, "nominal_atomic_percent": {"In": 22.49, "O": 59.84, "Sn": 8.43, "Zn": 9.24}, "method": "One cell of this glass, which learned potentials quenched from the melt and DFT then relaxed. One cell's values scatter about the glass's. Springs kept the hot anions from pairing. So fast a quench leaves more disorder than a real glass has, and the composition may really crystallise or unmix. VASP then calculated the cells in r²SCAN+rVV10 at one k-point, without spin. A cell counts as relaxed if no force is over 0.15 eV/Å. A learned potential proposes how the ions follow a strain or a field, and directions in which it slides are pinned. That can leave one cell's modulus a fifth too high. The moduli are Voigt's averages, an upper bound. Neighbours are counted within 1.32 times the cation's usual distance to its three nearest anions, and their means are over the cations. The mean bond length averages each kind of bond's median. The formation energy is from the elements' crystals and molecules, whose runs had their own cutoff and k-meshes, with no correction. The electrons' responses are plain r²SCAN's. ε∞ is from our DFT code, by perturbation theory on a 3×3×3 mesh, with the cells as VASP had relaxed them. The ions' part of κ is VASP's, with Born charges from a finite field at one k-point. The spectrum is VASP's, of independent electrons on a 3×3×3 mesh, with the empty bands raised by HSE06's shift. Tauc's line is fitted where α is 30,000 to 200,000 per cm, and no gap is given where it ends well below the cells' lowest transitions. The index is at 633 nm, from our DFT code's ε∞, with that spectrum's dispersion.", "check_against_measurements": {"summary": "Against measurements on dense films and bulk glasses of oxides and oxynitrides, this method's mean error, and its root-mean-square error in a change, were: density 1% low and 5% (45 cases); Young's modulus 18% low and 21% (29 cases); index 1% high and 3% (34 cases); dielectric constant κ 3% low and 37% (76 cases); Tauc gap 13% low and 23% (31 cases, and 1 with no value). Over amorphous materials of all sorts, they were 1% high and 2% for 50 bond lengths, and 1% high and 13% for 53 coordination numbers. No formation energy or thermal conductivity was compared. Those cases had ε∞ from VASP's finite field at one k-point, so the index and κ with our DFT code's ε∞ haven't been compared with measurements.", "properties": {"density": {"bar": "met", "least_change_taken_as_resolved": "12%"}, "Young's modulus": {"bar": "missed, with an error in a change of 21% (23% among films), against a bar of 11% and 64% for predicting no change", "least_change_taken_as_resolved": "26%"}, "refractive index": {"bar": "missed, with an error in a change of 4.1% among films, against a bar of 3.5% and 19% for predicting no change", "least_change_taken_as_resolved": "7%"}, "dielectric constant κ": {"bar": "missed, with an error in a change of 37% (45% among films), against a bar of 15% and 90% for predicting no change", "least_change_taken_as_resolved": "57%"}, "mean bond length": {"bar": "missed, with an error in a change of 2.7% among films, against a bar of 2% and 22% for predicting no change", "least_change_taken_as_resolved": "4%"}, "mean coordination number": {"bar": "missed, with an error in a change of 13% (15% among films), against a bar of 10% and 69% for predicting no change", "least_change_taken_as_resolved": "17%"}}}, "atoms_in_the_cell": {"In": 22, "O": 58, "Sn": 8, "Zn": 9}, "density_g_per_cm3": 6.553, "youngs_modulus_gpa": 106.907, "mean_coordination": 5.359, "mean_bond_length_angstrom": 2.102, "formation_energy_ev_per_atom": -1.729, "static_dielectric_constant": 15.483, "refractive_index": 2.181, "bulk_modulus_gpa": 109.49, "shear_modulus_gpa": 39.972, "electronic_dielectric_constant": 4.44, "hse06_gap_between_levels_at_gamma_ev": 2.092, "failures": [], "structure_from_the_learned_potential": {"cubic_cell_side_angstrom": 10.827, "positions_angstrom": {"In": [[2.822, 5.766, 5.521], [4.455, 3.173, 8.737], [7.026, 9.955, 3.491], [2.234, 5.596, 8.774], [5.713, 4.572, 6.071], [4.05, 4.259, 2.836], [5.623, 9.205, 0.195], [3.587, 8.666, 8.001], [6.189, 0.442, 8.45], [2.408, 0.062, 9.766], [10.274, 6.789, 7.44], [10.785, 8.89, 4.395], [0.009, 0.099, 1.305], [6.995, 7.65, 7.796], [8.37, 10.275, 6.389], [5.077, 5.923, 10.369], [10.174, 1.728, 9.067], [7.68, 4.653, 1.873], [7.522, 1.483, 0.478], [0.775, 5.966, 2.429], [8.151, 6.786, 4.781], [5.362, 7.155, 2.91]], "O": [[8.466, 0.603, 8.114], [2.016, 8.721, 3.716], [8.432, 5.956, 8.485], [6.465, 2.387, 9.622], [6.412, 7.609, 9.854], [3.462, 4.491, 10.176], [2.031, 2.254, 5.742], [4.482, 5.898, 1.548], [9.186, 3.418, 9.747], [8.94, 8.609, 7.837], [4.914, 1.667, 7.352], [3.687, 6.982, 9.172], [2.079, 10.473, 1.029], [9.517, 5.666, 5.821], [8.43, 8.866, 4.782], [4.377, 10.032, 9.38], [7.378, 6.463, 2.911], [1.078, 7.578, 1.202], [0.743, 1.216, 3.035], [3.498, 7.663, 6.16], [3.032, 2.725, 1.888], [7.462, 3.511, 6.989], [6.644, 6.485, 6.155], [10.2, 3.21, 4.144], [0.588, 1.859, 0.274], [7.016, 5.068, 10.753], [9.415, 8.35, 10.675], [3.712, 0.3, 4.024], [3.195, 10.337, 6.495], [7.433, 0.766, 4.806], [1.257, 5.454, 6.898], [4.396, 8.678, 1.692], [4.705, 5.584, 4.396], [5.433, 8.76, 4.265], [6.376, 9.597, 7.169], [10.068, 7.061, 3.443], [6.932, 10.535, 10.26], [3.673, 4.253, 6.898], [0.481, 8.255, 6.324], [5.944, 3.495, 2.213], [7.221, 8.753, 1.775], [4.973, 2.75, 4.722], [3.358, 1.86, 9.932], [2.149, 5.13, 3.668], [9.305, 5.942, 1.053], [0.692, 4.324, 1.129], [10.338, 2.629, 6.721], [7.498, 3.96, 4.386], [9.356, 0.46, 10.704], [1.654, 9.02, 8.996], [6.51, 0.753, 2.231], [1.167, 3.671, 9.132], [0.926, 0.656, 8.333], [8.564, 2.724, 1.873], [9.893, 9.603, 2.557], [5.693, 4.875, 8.454], [10.475, 10.714, 5.582], [0.322, 6.337, 9.332]], "Sn": [[3.573, 9.212, 4.844], [2.135, 3.118, 0.121], [3.829, 1.399, 5.731], [7.497, 4.115, 8.944], [9.051, 7.882, 1.819], [8.997, 3.769, 5.718], [0.297, 1.644, 4.96], [6.665, 2.246, 3.611]], "Zn": [[0.547, 8.019, 10.25], [2.714, 0.932, 2.474], [10.413, 4.811, 10.34], [8.239, 6.711, 10.261], [0.728, 9.866, 7.331], [10.516, 2.876, 2.116], [8.698, 9.815, 9.519], [1.32, 3.456, 7.176], [2.52, 8.663, 1.748]]}}, "structure_relaxed_by_dft": {"cubic_cell_side_angstrom": 10.815, "positions_angstrom": {"In": [[2.772, 5.792, 5.491], [4.469, 3.183, 8.732], [6.994, 9.961, 3.493], [2.255, 5.597, 8.726], [5.678, 4.582, 6.072], [4.02, 4.246, 2.836], [5.6, 9.213, 0.201], [3.56, 8.7, 8.018], [6.154, 0.438, 8.449], [2.342, 0.126, 9.777], [10.264, 6.802, 7.45], [10.786, 8.865, 4.388], [0.033, 0.103, 1.291], [6.964, 7.645, 7.796], [8.352, 10.258, 6.382], [5.069, 5.939, 10.364], [10.176, 1.697, 8.993], [7.663, 4.661, 1.877], [7.511, 1.475, 0.478], [0.68, 5.876, 2.394], [8.129, 6.791, 4.783], [5.345, 7.141, 2.929]], "O": [[8.464, 0.591, 8.104], [2.03, 8.681, 3.742], [8.44, 5.938, 8.489], [6.469, 2.395, 9.615], [6.409, 7.613, 9.85], [3.455, 4.51, 10.173], [2.032, 2.274, 5.683], [4.501, 5.875, 1.553], [9.189, 3.38, 9.731], [8.914, 8.591, 7.831], [4.934, 1.687, 7.323], [3.684, 7.0, 9.154], [2.099, 10.394, 1.081], [9.489, 5.681, 5.845], [8.41, 8.87, 4.767], [4.353, 10.049, 9.394], [7.364, 6.477, 2.9], [1.141, 7.458, 1.19], [0.69, 1.274, 2.996], [3.486, 7.66, 6.187], [3.016, 2.703, 1.885], [7.436, 3.509, 6.993], [6.623, 6.48, 6.156], [10.194, 3.263, 4.186], [0.792, 1.624, 0.012], [7.031, 5.09, 10.746], [9.411, 8.328, 10.68], [3.717, 0.293, 4.022], [3.202, 10.345, 6.497], [7.448, 0.794, 4.8], [1.229, 5.455, 6.87], [4.412, 8.654, 1.717], [4.666, 5.588, 4.401], [5.442, 8.747, 4.291], [6.35, 9.591, 7.158], [10.044, 7.042, 3.46], [6.926, 10.522, 10.243], [3.633, 4.263, 6.918], [0.478, 8.252, 6.321], [5.925, 3.504, 2.205], [7.224, 8.777, 1.772], [4.965, 2.758, 4.71], [3.428, 1.862, 9.921], [2.116, 5.127, 3.632], [9.349, 5.907, 1.098], [0.641, 4.176, 1.111], [10.312, 2.627, 6.728], [7.489, 3.984, 4.387], [9.345, 0.484, 10.715], [1.614, 9.06, 9.013], [6.476, 0.756, 2.227], [1.175, 3.687, 9.115], [0.98, 0.714, 8.18], [8.521, 2.706, 1.915], [9.941, 9.571, 2.542], [5.691, 4.895, 8.45], [10.444, 10.703, 5.537], [0.341, 6.333, 9.323]], "Sn": [[3.581, 9.198, 4.861], [2.154, 3.098, 0.098], [3.823, 1.406, 5.722], [7.499, 4.114, 8.947], [9.03, 7.878, 1.836], [8.972, 3.787, 5.743], [0.281, 1.652, 4.961], [6.661, 2.261, 3.6]], "Zn": [[0.575, 8.005, 10.268], [2.736, 0.896, 2.453], [10.421, 4.781, 10.285], [8.249, 6.716, 10.253], [0.723, 9.876, 7.294], [10.441, 2.896, 2.23], [8.691, 9.807, 9.524], [1.347, 3.438, 7.163], [2.529, 8.591, 1.77]]}}, "run_times": ["r²SCAN response to a field in our DFT code, 4 runs (97 to 100 atoms): 27 to 34 s each on one H100."]}